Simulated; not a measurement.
{"formula": "Ca4AlN", "space_group": "Cmcm", "property": "Bader charges", "method": {"name": "r²SCAN+rVV10, with Bader's analysis of the density", "program": "our DFT code", "known_error": "In our tests on over 100 crystals, our DFT code's and VASP's mean charges of an element differed by 0.01 e in the median, and by about 0.3 e at most, in perchlorates, where our DFT code's match a calculation with all the electrons."}, "notes": ["Sites are numbered by element in the order of the structure's list, and are given only where an element's atoms differ by 0.05 e or more.", "A Bader charge is not an oxidation state: in a salt it's usually smaller, and in an alloy it also counts how the atoms share the space.", "Our own script averages the atoms' charges, and gives any maximum of the density on a bond between two like atoms of a non-metal or metalloid to those atoms.", "Electrons between the atoms, as in an electride, count as an atom's unless the density has a maximum there.", "The remaining notes are on the crystal's structure and ground state.", "r²SCAN+rVV10 can give a metal moments that are too large, or that the real one lacks, and can choose the wrong order."], "caution": "The crystal's structure or ground state is in some doubt; see the notes after the results.", "structure": {"cell": {"a": 5.016, "b": 17.777, "c": 6.975}, "sites": [["Ca", "4a", 0, 0, 0], ["Ca", "4c", 0, 0.4143, 0.25], ["Ca", "8f", 0, 0.1825, 0.509], ["Al", "4c", 0, 0.6183, 0.25], ["N", "4c", 0, 0.906, 0.25]], "relaxed_in": "r²SCAN+rVV10", "starting_structure": "a calculated one from the Alexandria database"}, "values": {"mean_charges_e": {"Ca": 1.25, "Al": -2.92, "N": -2.1}, "charges_of_unlike_sites_e": {"Ca1": 1.32, "Ca2": 1.31, "Ca3": 1.19}, "mean_basin_volumes_Å3": {"Ca": 17.1, "Al": 66.2, "N": 21.0}}, "ground_state": {"method": "r²SCAN+rVV10", "program": "our DFT code", "energy_above_hull_meV_per_atom": 19, "magnetic_order": "ferromagnetic", "kind_of_order_is_decided_in_this_method": false}, "notes_on_the_results": {"notes": ["The remaining notes are on the crystal's structure and ground state.", "The magnetic order is undecided, since no order with opposed spins was tried."]}, "run_times": {"this_property": ["Our DFT code, r²SCAN+rVV10 single point with Bader charges (12 atoms, 320 k-points, spin-polarised): 54 s on 16 vCPUs (AMD EPYC)."]}}